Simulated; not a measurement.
{"formula": "C9H20Cl2O4Ti", "space_group": "P-1", "property": "electric field gradients and quadrupole couplings", "method": {"name": "r²SCAN+rVV10", "program": "dft", "known_error": "In our tests on 74 crystals, 83 quadrupole couplings of various elements lay typically 10% from the measured ones, and within 25% four times in five, though small ones can be far off."}, "notes": ["The gradients are for atoms at rest. Vzz is the tensor's principal value of largest size. A coupling is the size of eQVzz/h, for the isotope's tabulated quadrupole moment Q (Stone, IAEA, INDC(NDS)-0833, 2021). A site's number counts its element's sites in the structure's order.", "Our tests had no ²H. Where water or a CH₃, NH₃ or NH₄ group turns, a measured coupling is an average, and can be far smaller.", "The remaining notes are on the crystal's structure and ground state.", "In a crystal of molecules, the gap in r²SCAN+rVV10 was typically 35 to 45% narrower than by G₀W₀ in our tests."], "caution": "Some of these results are doubtful; see the notes after them.", "structure": {"cell": {"a": 7.694, "b": 9.483, "c": 10.407, "alpha": 71.59, "beta": 81.88, "gamma": 68.04}, "sites": [["Ti", "2i", 0.0789, 0.1215, 0.3911], ["H", "2i", 0.0744, 0.7156, 0.3736], ["H", "2i", 0.082, 0.1267, 0.9186], ["H", "2i", 0.0697, 0.6298, 0.9641], ["H", "2i", 0.1203, 0.8868, 0.8835], ["H", "2i", 0.1395, 0.8639, 0.2435], ["H", "2i", 0.1242, 0.2843, 0.7887], ["H", "2i", 0.1478, 0.4724, 0.1137], ["H", "2i", 0.2492, 0.7061, 0.7461], ["H", "2i", 0.2517, 0.3809, 0.9039], ["H", "2i", 0.2646, 0.6103, 0.0505], ["H", "2i", 0.2759, 0.2444, 0.5809], ["H", "2i", 0.3142, 0.1117, 0.8633], ["H", "2i", 0.3548, 0.85, 0.8174], ["H", "2i", 0.3371, 0.4968, 0.4527], ["H", "2i", 0.3555, 0.3783, 0.3467], ["H", "2i", 0.3752, 0.6451, 0.2128], ["H", "2i", 0.4411, 0.0481, 0.6383], ["H", "2i", 0.4439, 0.3501, 0.9986], ["H", "2i", 0.4215, 0.3999, 0.698], ["H", "2i", 0.4492, 0.6588, 0.5587], ["C", "2i", 0.042, 0.8434, 0.3285], ["C", "2i", 0.1583, 0.0807, 0.7222], ["C", "2i", 0.1703, 0.1554, 0.8296], ["C", "2i", 0.2069, 0.9039, 0.7907], ["C", "2i", 0.1936, 0.5451, 0.0214], ["C", "2i", 0.2965, 0.1177, 0.607], ["C", "2i", 0.3242, 0.4409, 0.9392], ["C", "2i", 0.4312, 0.434, 0.3839], ["C", "2i", 0.4947, 0.5479, 0.2676], ["O", "2i", 0.0728, 0.9052, 0.4288], ["O", "2i", 0.1757, 0.8215, 0.7066], ["O", "2i", 0.2688, 0.0869, 0.4894], ["O", "2i", 0.394, 0.5376, 0.8243], ["Cl", "2i", 0.0324, 0.6049, 0.6424], ["Cl", "2i", 0.2453, 0.111, 0.1885]], "relaxed_in": "r²SCAN+rVV10", "starting_structure": "a measured one from the Crystallography Open Database"}, "values": {"sites": {"Ti": {"Vzz_1e21_V_per_m2": -5.79, "asymmetry": 0.47, "isotope": "49Ti", "quadrupole_coupling_size_MHz": 34.6, "highest_NQR_line_MHz": 7.25}, "H1": {"Vzz_1e21_V_per_m2": 2.6, "asymmetry": 0.07, "isotope": "2H", "quadrupole_coupling_size_MHz": 0.18, "highest_NQR_line_MHz": 0.138}, "H2": {"Vzz_1e21_V_per_m2": 2.81, "asymmetry": 0.03, "isotope": "2H", "quadrupole_coupling_size_MHz": 0.194, "highest_NQR_line_MHz": 0.147}, "H3": {"Vzz_1e21_V_per_m2": 2.74, "asymmetry": 0.02, "isotope": "2H", "quadrupole_coupling_size_MHz": 0.19, "highest_NQR_line_MHz": 0.143}, "H4": {"Vzz_1e21_V_per_m2": 2.63, "asymmetry": 0.07, "isotope": "2H", "quadrupole_coupling_size_MHz": 0.182, "highest_NQR_line_MHz": 0.14}, "H5": {"Vzz_1e21_V_per_m2": 2.63, "asymmetry": 0.07, "isotope": "2H", "quadrupole_coupling_size_MHz": 0.182, "highest_NQR_line_MHz": 0.139}, "H6": {"Vzz_1e21_V_per_m2": 2.74, "asymmetry": 0.04, "isotope": "2H", "quadrupole_coupling_size_MHz": 0.189, "highest_NQR_line_MHz": 0.144}, "H7": {"Vzz_1e21_V_per_m2": 2.76, "asymmetry": 0.02, "isotope": "2H", "quadrupole_coupling_size_MHz": 0.19, "highest_NQR_line_MHz": 0.144}, "H8": {"Vzz_1e21_V_per_m2": 2.51, "asymmetry": 0.17, "isotope": "2H", "quadrupole_coupling_size_MHz": 0.174, "highest_NQR_line_MHz": 0.138}, "H9": {"Vzz_1e21_V_per_m2": 2.67, "asymmetry": 0.07, "isotope": "2H", "quadrupole_coupling_size_MHz": 0.185, "highest_NQR_line_MHz": 0.142}, "H10": {"Vzz_1e21_V_per_m2": 2.86, "asymmetry": 0.02, "isotope": "2H", "quadrupole_coupling_size_MHz": 0.197, "highest_NQR_line_MHz": 0.149}, "H11": {"Vzz_1e21_V_per_m2": 2.6, "asymmetry": 0.07, "isotope": "2H", "quadrupole_coupling_size_MHz": 0.18, "highest_NQR_line_MHz": 0.138}, "H12": {"Vzz_1e21_V_per_m2": 2.76, "asymmetry": 0.03, "isotope": "2H", "quadrupole_coupling_size_MHz": 0.191, "highest_NQR_line_MHz": 0.144}, "H13": {"Vzz_1e21_V_per_m2": 2.62, "asymmetry": 0.07, "isotope": "2H", "quadrupole_coupling_size_MHz": 0.181, "highest_NQR_line_MHz": 0.139}, "H14": {"Vzz_1e21_V_per_m2": 2.78, "asymmetry": 0.03, "isotope": "2H", "quadrupole_coupling_size_MHz": 0.192, "highest_NQR_line_MHz": 0.146}, "H15": {"Vzz_1e21_V_per_m2": 2.76, "asymmetry": 0.04, "isotope": "2H", "quadrupole_coupling_size_MHz": 0.191, "highest_NQR_line_MHz": 0.145}, "H16": {"Vzz_1e21_V_per_m2": 2.67, "asymmetry": 0.08, "isotope": "2H", "quadrupole_coupling_size_MHz": 0.184, "highest_NQR_line_MHz": 0.142}, "H17": {"Vzz_1e21_V_per_m2": 2.6, "asymmetry": 0.06, "isotope": "2H", "quadrupole_coupling_size_MHz": 0.18, "highest_NQR_line_MHz": 0.137}, "H18": {"Vzz_1e21_V_per_m2": 2.66, "asymmetry": 0.08, "isotope": "2H", "quadrupole_coupling_size_MHz": 0.184, "highest_NQR_line_MHz": 0.142}, "H19": {"Vzz_1e21_V_per_m2": 2.63, "asymmetry": 0.07, "isotope": "2H", "quadrupole_coupling_size_MHz": 0.181, "highest_NQR_line_MHz": 0.139}, "H20": {"Vzz_1e21_V_per_m2": 2.75, "asymmetry": 0.03, "isotope": "2H", "quadrupole_coupling_size_MHz": 0.19, "highest_NQR_line_MHz": 0.144}, "C1": {"Vzz_1e21_V_per_m2": 4.38, "asymmetry": 0.26}, "C2": {"Vzz_1e21_V_per_m2": 0.142, "asymmetry": 0.98}, "C3": {"Vzz_1e21_V_per_m2": 0.9, "asymmetry": 0.24}, "C4": {"Vzz_1e21_V_per_m2": 4.34, "asymmetry": 0.16}, "C5": {"Vzz_1e21_V_per_m2": 0.7, "asymmetry": 0.47}, "C6": {"Vzz_1e21_V_per_m2": 4.15, "asymmetry": 0.29}, "C7": {"Vzz_1e21_V_per_m2": 4.3, "asymmetry": 0.1}, "C8": {"Vzz_1e21_V_per_m2": 0.72, "asymmetry": 0.27}, "C9": {"Vzz_1e21_V_per_m2": 4.18, "asymmetry": 0.08}, "O1": {"Vzz_1e21_V_per_m2": 13.3, "asymmetry": 0.39, "isotope": "17O", "quadrupole_coupling_size_MHz": 8.24, "highest_NQR_line_MHz": 2.4}, "O2": {"Vzz_1e21_V_per_m2": -15.3, "asymmetry": 0.83, "isotope": "17O", "quadrupole_coupling_size_MHz": 9.47, "highest_NQR_line_MHz": 2.57}, "O3": {"Vzz_1e21_V_per_m2": 12.3, "asymmetry": 0.1, "isotope": "17O", "quadrupole_coupling_size_MHz": 7.59, "highest_NQR_line_MHz": 2.27}, "O4": {"Vzz_1e21_V_per_m2": -17.9, "asymmetry": 0.82, "isotope": "17O", "quadrupole_coupling_size_MHz": 11.1, "highest_NQR_line_MHz": 3.02}, "Cl1": {"Vzz_1e21_V_per_m2": 7.86, "asymmetry": 0.5, "Vzz_axis": "towards a neighbouring Ti", "isotope": "35Cl", "quadrupole_coupling_size_MHz": 15.5, "highest_NQR_line_MHz": 8.09}, "Cl2": {"Vzz_1e21_V_per_m2": 6.16, "asymmetry": 0.39, "Vzz_axis": "towards a neighbouring Ti", "isotope": "35Cl", "quadrupole_coupling_size_MHz": 12.2, "highest_NQR_line_MHz": 6.24}}}, "ground_state": {"method": "r²SCAN+rVV10", "program": "dft", "energy_above_hull_meV_per_atom": 107, "magnetic_order": "none"}, "notes_on_the_results": {"notes": ["By Löwdin's projections, Cl1's p orbital along the axis of Vzz holds 1.74 electrons, and the two across it 1.89 each on average; Cl2's p orbital along the axis of Vzz holds 1.75 electrons, and the two across it 1.88 each on average. These counts move charge from anions to cations, so they compare only between sites with like neighbours, and to about 0.03 electron. In our tests an imbalance of under 0.2 electron followed the gradient poorly.", "Where the asymmetry is near 1, Vzz's sign and axis say little.", "The remaining notes are on the crystal's structure and ground state.", "Its volume ends 5% smaller than in the measured structure from which it began. The calculation leaves out thermal and zero-point expansion."]}, "run_times": {"this_property": ["r²SCAN+rVV10 single point with electric field gradients (72 atoms, 60 k-points): 42 s on 16 vCPUs (Intel Xeon).", "r²SCAN+rVV10 single point (72 atoms, 60 k-points): 50 s on 16 vCPUs (Intel Xeon).", "Together these used 25 vCPU-minutes."]}}